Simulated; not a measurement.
{"film": "amorphous In–Zn oxide (In:Zn = 1:5)", "defect": "one added O", "series": "Added O atoms in amorphous In–Zn oxide (In:Zn = 1:5), from site to site", "method": "Plane-wave PAW DFT in our DFT code, at the one k-point (¼, ¼, ¼) and at the film's own fixed lattice. r²SCAN found the structures, with the middle of a smooth cutoff at 330 eV in the searches and then at 540 eV. HSE06, DD-PBE0 and HISS are single points at those structures, at 510 eV. DD-PBE0 has 1/ε∞ = 0.253 of exact exchange, by the film's calculated ε∞, and HISS is a double range-separated hybrid. An even number of electrons was relaxed without spin, and then tested for a lower magnetic state in r²SCAN, but in the hybrids only at a peroxide's saddles with a narrow gap. \"HSE06, relaxed\" is no single point, but has each structure converged again in HSE06. At each charge DFT relaxed starting structures about the site. Where a first round of those gave a form of the wanted sort, with an even number of electrons, a learned potential proposed more. The lowest form of that sort was taken, which needn't be the lowest in the cell. Where hops were searched, it then settled, step by step, into any lower minimum that it reaches with its charge kept, either over less than 0.2 eV or, if that minimum is no hop away, by a way no higher than its lowest hop. The film wasn't annealed about it. At −2 the added O is an oxide ion like the rest, and is taken to be the one that is left over when all O are matched to the perfect film's sites by the least movement. At 0 two O are bonded, as a peroxide. The first starts lay within about 3.5 Å of the chosen O, and were followed wherever they relaxed to. The charge −1, which has one hole within 4.2 Å of the added O, was searched from their forms. A single hole counts as trapped if two atoms have at least 0.45 of its spin in r²SCAN, by Hirshfeld's moments. r²SCAN tends to spread a hole, and to distort the film too little about it. It may find none where a hybrid would, and the hybrids' single points may bind one too weakly. That, or a missed form, would make the correlation energy U too low. So a hole was also relaxed in HSE06 directly, with the metals pushed back from one O near the defect, and the spin set there. It began from r²SCAN's lowest minimum, or from the form with no hole, and r²SCAN's starts may include its result. In \"HSE06, relaxed\", levels and comparisons between sites take the lower of the two forms, unless that hole went over 4.2 Å away. Where it's over 0.1 eV the lower, those comparisons leave out the other methods' values that involve this charge, as a film's means always do. They leave out those values in every method where HSE06's hole didn't stay at the defect, and r²SCAN's lies over 0.2 eV above one that spread or went elsewhere. A formation energy has the Fermi level at the same method's conduction edge, counts O from ½O₂ at rest, and has Kumagai and Oba's correction for a charge's images. A level (q/q′) is the Fermi level at which those charges' lowest forms tie. Unless they say otherwise, levels are counted from the same method's conduction edge in the perfect cell, with its atoms at rest, so a positive one is in the band. The valence edge is that cell's highest filled level, and a level under it means that the holes would rather be in the band. Two charges' forms may lie at different places, and what is calculated from both then includes the energy of that move. The edges are from a 2×2×2 mesh through Γ. Electrons that spread over more than a quarter of the atoms are the band's, and give no value. Atoms' charges and spins, lengths and harmonic wavenumbers are r²SCAN's, the last with all but the defect's own atoms held. A free energy adds the ideal gases, those atoms' modes and an O₂'s spin states, less the chosen O's three modes for each O of the film that those atoms include or replace, and no other change in the film's vibrations or edges. To see whether the glass itself had relaxed, each of r²SCAN's forms was undone and relaxed, which can miss a gain. A form one hop away wasn't, and may include one. It's the end of a hop that was recorded, and others may end lower. In, Ga and Zn count as bonded to O, F or N within 2.65, 2.35 and 2.5 Å, and to Cl within 0.35 more. Two anions are bonded within 2.1 Å, or 2.3 with Cl. A metal's count of O leaves out an added O₂. Its bond to O is broken or made if it passes that length by 0.15 Å on both sides. Coordinates are in Å from the middle of the defect's anions, or from the O that has most of a lone hole, as are a form's distances to the chosen site and to other forms. The film's change leaves out any atom that is added or taken out, with its bonds.", "film's_making": "The film is modelled by 6 cubic, periodic and stoichiometric cells of 150 atoms, with no surface and no hydrogen of their own. A learned potential cooled each from a melt, at 30 K/ps from 1,900 to 700 K, at no pressure. Most compositions were cooled more slowly, but those like this one then tend to crystallise. 2 more of this film's cells were dropped for beginning to crystallise. r²SCAN relaxed the cells to zero pressure, though a cube keeps a shear stress of about 1 GPa, and aged them: it put a vacancy (neutral, and +2) or a proton at each O, or a hydride beside each metal atom, relaxed, undid that and relaxed again, and kept any form that was over 0.04 eV lower with no O–O or metal–metal bond. A wider search can still find lower ones. A sputtered or ALD film isn't made so, and its structure may differ.", "known_errors": "At 30 sites of ten such defects in three compositions, r²SCAN's search was repeated with up to twice the starts and other random shakes. Of their 55 forms, 51 kept their energy within 0.05 eV. The other four differed by 0.3 to 0.5 eV (20 to 35% of r²SCAN's mean gap), two each way, so a search can miss a lower form. In cells four times as large, relaxed again in r²SCAN at the lower cutoff and with no new search, 55 formation energies moved by 0.13 eV, and 39 levels by 0.12 (root mean squares; both about 9% of that gap). Those of charged added O, of two holes and of two trapped electrons moved by up to 0.5. At the same structures, 16 r²SCAN levels differed in VASP by 0.04 eV, and 47 formation energies by 0.08 (root mean squares; 3 and 6% of that gap). From each method's conduction edge, 27 two-electron levels of added O, and of N, F or Cl in an O's place, lay on average 0.60 eV higher in r²SCAN than in the RPA with G₀W₀'s edge, and 0.42 higher in HSE06 (20 and 14% of G₀W₀'s gap). DD-PBE0's and HISS's differed from the RPA's by 2 and 4% of it (root mean squares).", "lab_check": "No energy or level of this defect in an amorphous film was compared with a measurement, so those and their trends with composition are unchecked. We found no sound measured energy of a peroxide of In, Ga or Zn. In crystals, the enthalpies of making Li₂O₂, SrO₂ and BaO₂ from their metals' oxides and O₂ were compared with measured ones, at 298 K and with r²SCAN's harmonic modes. HSE06's were too high by 0.29 eV for each added O (a root mean square; 49% of their size), which misses our bar of 0.2 eV, DD-PBE0's by 49%, HISS's by 41% and r²SCAN's by 27%. HSE06's changes between metals were off by 17% of the measured changes, within our bar of 50%. HSE06's gap of amorphous InGaZnO₄ is 21% under measured ones, and DD-PBE0's and HISS's are 8 to 9% over.", "cell": {"atoms": "In12 Zn60 O78", "side_Å": 12.29, "film's_density_g/cm³": 5.92}, "site": "cell 4, site 113, an O that was chosen at random, apart from its cell's others", "cell's_gap_eV": {"r²SCAN": 0.86, "HSE06": 1.97, "DD-PBE0": 2.69, "HISS": 2.86, "HSE06, relaxed": 2.02}, "calculated_static_permittivity_in_the_correction": 12.1, "charges": [{"charge": "0", "starting_structures": "48", "it_is": "a peroxide ion", "bonds": ["O–O at 1.491 Å"], "its_anions": [{"atom": "O", "its_metals_(and_how_many_O_each_has)": "In at 2.16 Å (5 O), In at 2.21 Å (5 O)", "Bader_charge_e": -0.7}, {"atom": "O", "its_metals_(and_how_many_O_each_has)": "Zn at 1.97 Å (5 O), Zn at 2.00 Å (4 O)", "Bader_charge_e": -0.7}], "from_the_chosen_site_Å": 2.91, "film's_change": {"furthest_move": "O by 0.63 Å", "move_over_0.5_Å": "1 O", "bonds_broken": "2 Zn–O"}, "atoms_within_3.5_Å_xyz": "O 0.51 -0.15 0.52; O -0.51 0.15 -0.52; Zn -1.07 2.01 -0.15; Zn 0.19 -0.54 -2.26; In -0.60 -1.78 1.39; In 1.04 1.50 1.90; O -2.27 -1.97 0.03; O 0.70 2.78 -0.90; Zn -3.18 -0.30 -0.26; O -0.71 2.67 1.68; O 1.99 -1.20 -2.25; O 1.64 -2.38 1.53; O -1.66 -0.77 2.84; In 2.49 -2.34 -0.53; O -3.06 1.50 0.69", "its_own_atoms'_wavenumbers_cm⁻¹": [856, 482, 417, 299, 297, 214], "formation_energy_eV": {"r²SCAN": 0.54, "HSE06": 0.67, "DD-PBE0": 0.66, "HISS": 0.48, "HSE06, relaxed": 0.66}, "to_add_for_a_free_energy_eV": {"against": "0.2 bar of O₂"}}, {"charge": "−1", "starting_structures": "19, of which 3 spread the hole over many atoms and 13 trapped their charge on other atoms", "its_anions": [{"atom": "O", "its_metals_(and_how_many_O_each_has)": "Zn at 1.91 Å (4 O), In at 2.15 Å (6 O), In at 2.15 Å (6 O)", "Bader_charge_e": -0.97, "spin": 0.52}], "atoms_with_at_least_0.1_of_the_hole's_spin": [{"atom": "O", "its_metals_(and_how_many_O_each_has)": "Zn at 1.91 Å (4 O), In at 2.15 Å (6 O), In at 2.15 Å (6 O)", "Bader_charge_e": -0.97, "spin": 0.52, "is_the_defect's_own_atom": true}, {"atom": "O", "its_metals_(and_how_many_O_each_has)": "Zn at 1.90 Å (4 O), In at 2.09 Å (5 O), In at 2.15 Å (6 O)", "Bader_charge_e": -1.11, "spin": 0.27, "from_the_first_Å": 2.32, "is_the_defect's_own_atom": false}], "from_the_chosen_site_Å": 4.26, "film's_change": {"furthest_move": "O by 1.22 Å", "move_over_0.5_Å": "4 O and 3 Zn", "bonds_broken": "5 Zn–O", "bonds_made": "2 Zn–O"}, "atoms_within_3.5_Å_xyz": "O 0.00 0.00 0.00; Zn 0.01 0.79 -1.74; In -0.99 -0.09 1.91; In 2.02 -0.75 0.15; O -0.27 1.86 1.37; O 1.91 0.25 -1.87; O 1.27 -0.77 2.30; O -2.78 -0.31 0.66; O -1.42 -0.30 -2.51; O 1.07 -2.70 0.09; Zn -2.45 -1.25 -1.16; Zn -0.64 -3.25 0.90", "formation_energy_eV": {"r²SCAN": -0.15, "HSE06": 0.06, "DD-PBE0": -0.27, "HISS": -0.61, "HSE06, relaxed": 0.01}, "of_which_the_images'_correction_in_r²SCAN_eV": 0.14, "the_hole_as_it_relaxed_in_HSE06_directly,_with_that_method's_lengths_and_spins": {"its_anions": [{"atom": "O", "its_metals_(and_how_many_O_each_has)": "Zn at 1.94 Å (4 O), In at 2.16 Å (6 O), In at 2.18 Å (6 O)", "spin": 0.64}], "atoms_with_at_least_0.1_of_the_hole's_spin": [{"atom": "O", "its_metals_(and_how_many_O_each_has)": "Zn at 1.94 Å (4 O), In at 2.16 Å (6 O), In at 2.18 Å (6 O)", "spin": 0.64, "is_the_defect's_own_atom": true}, {"atom": "O", "its_metals_(and_how_many_O_each_has)": "Zn at 1.91 Å (4 O), In at 2.08 Å (5 O), In at 2.14 Å (6 O)", "spin": 0.26, "from_the_first_Å": 2.24, "is_the_defect's_own_atom": false}], "from_the_chosen_site_Å": 4.19, "from_the_other_charges'_forms_Å": {"0": 1.7, "−2": 0.6}, "film's_change": {"furthest_move": "O by 1.21 Å", "move_over_0.5_Å": "4 O and 3 Zn", "bonds_broken": "5 Zn–O", "bonds_made": "2 Zn–O"}, "formation_energy_eV": {"HSE06, relaxed": 0.01}}}, {"charge": "−2", "starting_structures": "39", "it_is": "an oxide ion", "its_anions": [{"atom": "O", "its_metals_(and_how_many_O_each_has)": "Zn at 1.96 Å (4 O), Zn at 2.08 Å (4 O), In at 2.15 Å (6 O), In at 2.19 Å (6 O)", "Bader_charge_e": -1.29}], "from_the_chosen_site_Å": 4.79, "film's_change": {"furthest_move": "O by 1.22 Å", "move_over_0.5_Å": "4 O and 4 Zn", "bonds_broken": "8 Zn–O", "bonds_made": "3 Zn–O"}, "atoms_within_3.5_Å_xyz": "O 0.00 0.00 0.00; Zn 0.13 1.23 -1.53; Zn -0.47 -1.93 0.59; In -0.75 0.57 1.93; In 2.17 -0.29 0.19; Zn -2.35 -0.54 -1.10; O 1.37 -2.32 0.15; O -2.64 0.28 0.76; O 0.10 2.40 1.41; O 1.51 -0.26 2.35; O 2.06 0.81 -1.72; O -1.27 0.25 -2.52; O -1.01 -1.57 2.46; O -2.28 -2.27 -0.10", "its_own_atoms'_wavenumbers_cm⁻¹": [525, 444, 364], "formation_energy_eV": {"r²SCAN": -1.0, "HSE06": -1.13, "DD-PBE0": -1.78, "HISS": -2.16, "HSE06, relaxed": -1.19}, "of_which_the_images'_correction_in_r²SCAN_eV": 0.45, "to_add_for_a_free_energy_eV": {"against": "0.2 bar of O₂"}}], "between_the_charges'_forms_in_r²SCAN_Å": {"0 and −1": 1.7, "0 and −2": 2.2, "−1 and −2": 0.6}, "levels_from_the_conduction_edge_eV": {"(0/−2)": {"r²SCAN": -0.77, "HSE06": -0.9, "DD-PBE0": -1.22, "HISS": -1.32, "HSE06, relaxed": -0.93}, "(0/−1)": {"r²SCAN": -0.69, "HSE06": -0.62, "DD-PBE0": -0.93, "HISS": -1.09, "HSE06, relaxed": -0.65}, "(−1/−2)": {"r²SCAN": -0.85, "HSE06": -1.19, "DD-PBE0": -1.51, "HISS": -1.55, "HSE06, relaxed": -1.2}}, "those_levels_over_the_valence_edge_eV": {"(0/−2)": {"r²SCAN": 0.1, "HSE06": 1.07, "DD-PBE0": 1.47, "HISS": 1.54, "HSE06, relaxed": 1.09}, "(0/−1)": {"r²SCAN": 0.17, "HSE06": 1.36, "DD-PBE0": 1.76, "HISS": 1.77, "HSE06, relaxed": 1.36}, "(−1/−2)": {"r²SCAN": 0.02, "HSE06": 0.79, "DD-PBE0": 1.19, "HISS": 1.31, "HSE06, relaxed": 0.82}}, "correlation_energy_U,_the_second_electron's_level_less_the_first's_eV": {"r²SCAN": -0.16, "HSE06": -0.57, "DD-PBE0": -0.58, "HISS": -0.46, "HSE06, relaxed": -0.55}, "stablest_of_these_charges_at_the_conduction_edge,_before_any_hop": {"r²SCAN": "−2", "HSE06": "−2", "DD-PBE0": "−2", "HISS": "−2", "HSE06, relaxed": "−2"}, "those_methods_agree_on_it": true, "notes": ["At charge −2, this is the form into which it settled while its hops were searched, 0.27 eV under the first search's lowest in r²SCAN.", "At charge −1, the film doesn't go back once the defect is undone, but in r²SCAN stays 0.06 eV over where it began.", "At charge −2, the film doesn't go back once the defect is undone, but in r²SCAN stays 0.06 eV over where it began.", "At charge −1, r²SCAN's search also reached a form that is 0.29 eV lower, but isn't counted, as it traps its charge on other atoms."], "note_on_the_runs": "A run of rough relaxations has up to four, with the time of all and the steps of the longest.", "run_times": ["rough r²SCAN relaxations of a search, in our DFT code, 51 runs (150 to 151 atoms): 122 to 791 s each on 4 vCPUs (AMD EPYC, AMD EPYC 9755, Intel Xeon).", "relaxations with a learned potential, and not DFT, 2 runs (151 atoms): 6 s each on one shared H100.", "r²SCAN relaxation and single point, in our DFT code, 8 runs (150 to 151 atoms): 117 to 722 s each on 8 vCPUs (AMD EPYC, AMD EPYC 9755, Intel Xeon).", "single points in HSE06, DD-PBE0, HISS, with the search for lower states, in our DFT code, 6 runs (151 atoms): 36 to 110 s each on one H100.", "HSE06 relaxation and single point, in our DFT code, 8 runs (151 atoms): 20 to 78 s each on one H100.", "r²SCAN force constants by finite differences, in our DFT code, 4 runs (150 to 151 atoms): 148 to 298 s each on 8 vCPUs (AMD EPYC, AMD EPYC 9755, Intel Xeon).", "the molecule O₂ in each method, in our DFT code (2 atoms): 44 s on one H200.", "rough r²SCAN relaxations of a search, in our DFT code (150 atoms): 9 s on one H200.", "r²SCAN relaxation and single point, in our DFT code (150 atoms): 10 s on one H200.", "single points in HSE06, DD-PBE0, HISS, with the search for lower states, in our DFT code (150 atoms): 34 s on one H200.", "HSE06 relaxation and single point, in our DFT code (150 atoms): 20 s on one H200.", "single points in r²SCAN, HSE06, DD-PBE0, HISS, with the search for lower states, in our DFT code (150 atoms): 89 s on one H200.", "single points in HSE06, with the search for lower states, in our DFT code (150 atoms): 38 s on one H200."]}